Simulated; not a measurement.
{"formula": "AsSe2", "space_group": "C2/m", "property": "point defect", "of": {"defect": "As vacancy"}, "method": {"name": "r²SCAN+rVV10 supercell at one k-point, searched from several starting structures in PBEsol, corrected for its size, and set against HSE06's band edges", "program": "VASP 6.6.1, with our DFT code for the band edges and the permittivity, and pydefect 0.10.1 for the correction"}, "notes": ["Only the nearest neighbours are listed, so longer bonds may be left out."], "caution": "Some of these results are doubtful; see the notes after them.", "structure": {"cell": {"a": 14.973, "b": 3.851, "c": 5.711, "beta": 111.29}, "sites": [["As", "4i", 0.1567, 0, 0.0564], ["Se", "4i", 0.2096, 0, 0.7109], ["Se", "4i", 0.4726, 0, 0.1706]], "relaxed_in": "r²SCAN+rVV10", "starting_structure": "a calculated one from the Alexandria database"}, "values": {"stable_charges": null, "transition_levels": null, "formation_energy_with_fermi_level_at_valence_band_top_eV": null, "formation_energy_with_fermi_level_in_mid_gap_eV": null}, "ground_state": {"method": "r²SCAN+rVV10", "program": "our DFT code", "energy_above_hull_meV_per_atom": 41, "magnetic_order": "none"}, "notes_on_the_results": {"notes": ["By its imaginary polar vibration the perfect crystal would distort at 0 K, and these numbers are for the undistorted form.", "Charges from +3 to −3 were calculated, in a supercell of 48 atoms whose images lie 9.6 Å apart. There, at one mean-value k-point, away from Γ, VASP relaxed 22 defect structures with PBEsol, and then, with r²SCAN+rVV10, the best at each charge that the defect held. A relaxation stops, often at its first step in the second functional, once it is predicted to gain under 4 meV more in the first or 8 meV in the second, and that gain is counted. One that runs out of steps may have up to 50 meV left. The size correction (after Kumagai and Oba) uses a static permittivity taken as 8 to over 200 by axis. In our DFT code's perturbation theory with r²SCAN a polar vibration is imaginary, at 80i cm⁻¹, so the crystal has no static permittivity of its own, and that vibration is taken as real and very soft.", "The band edges are HSE06's, by our DFT code, 1.1 eV apart. Aligned by the mean electrostatic potential, HSE06's valence-band top lies 0.15 eV below r²SCAN+rVV10's, and its conduction-band bottom 0.23 eV above r²SCAN+rVV10's, whose gap is 0.73 eV with the supercell's settings. Unless it is said below, a deep level stays put while those edges move, so its depth changes by that edge's shift.", "The defect's levels aren't settled, since at a charge of +1, 0, −1 and −2 the whole cell rearranged. Started from the same rearrangement, the perfect supercell gains nothing that matters in PBEsol, so the rearrangement is the defect's own, and reaches too far for this cell.", "The study goes on without counting those runs of the defect, so none of the numbers below is settled. As the Fermi level rises through the gap, the defect's charge goes from +1 to −1, then −3. (+1/−1) isn't settled: at a charge of 0, a state that holds its hole may be missing. The charge of +1 may not be stable at all, since the state at a charge of 0 may lie lower. (−1/−3) isn't settled: at a charge of −2, a state that holds its hole may be missing. Whatever that state's energy, the charges −1 and −3 cross 0.35 eV above the valence-band top and 0.75 eV below the conduction-band bottom. The charge of −1 may not be stable at all, since the state at a charge of −2 may lie lower. At a charge of +1 the hole has a wide orbital made of the band's own states, so that hole's energy is counted from the valence-band top, and moves with it from r²SCAN to HSE06.", "At a charge of +1, one Se atom nearby moves 1.3 Å towards the site, and then has 1 Se at 2.38 Å and 1 As at 2.58 Å, and 4 atoms have between them formed 1 Se–Se bond of 2.38 Å and 1 As–Se bond of 2.64 Å. At a charge of −1, its 5 nearest Se (at first 2.38 to 2.75 Å away) move by up to 0.3 Å outwards and 0.9 Å inwards, and two Se have formed a bond of 2.51 Å. At a charge of −3, its 5 nearest Se (at first 2.38 to 2.75 Å away) move by up to 0.1 Å outwards and 0.2 Å inwards.", "Formation energy, not settled: −0.01 eV with the Fermi level in mid-gap (0.64 eV at the valence-band top and −1.66 eV at the conduction-band bottom), under the conditions of growth that favour the defect most, with a chemical potential, counted from the element at 0 K, of −0.34 eV for As, in equilibrium with elemental Se and solid As₂Se₃ from the Materials Project. Where the energy is below zero, the defect would form until it had moved the Fermi level. These energies put the crystal 41 meV per atom above its competing phases of other formulas, so it is taken as level with them, which narrows the chemical potentials' range or fixes them.", "At a charge of +2, +1, 0, −1 and −2 at least one starting structure didn't settle, or rearranged the whole cell, and is left out.", "These further numbers aren't settled. States at a charge of +1, 0, −1 and −2 aren't counted, since the whole cell rearranged. If they are counted, then by r²SCAN+rVV10's own states, at +3, +2, +1, 0, −1, −2 and −3, (0/−1) lies 0.05 eV inside the valence band, (+1/−1) lies 0.15 eV above the valence-band top, the metastable (−2/−3) lies 0.35 eV above the valence-band top, (−1/−3) lies 0.53 eV above the valence-band top, the uncounted state at a charge of 0 misses being stable by 0.20 eV and the uncounted state at a charge of −2 misses being stable by 0.18 eV. A carrier in a wide orbital is counted from its band edge there, and moves with it from r²SCAN to HSE06. The energy of so spread a hole depends on the cell. At its one k-point, the perfect crystal's highest filled level lies 0.17 eV below the valence-band top.", "The remaining notes are on the crystal's structure and ground state.", "Another structure of this formula, one from Alexandria in space group C2, lies 26 meV per atom below the crystal.", "At its size, the gap in r²SCAN+rVV10 is typically 20 to 40% too narrow, by our tests, and can be under half the real one."], "on_the_method": {"known_error": "This sort of defect wasn't checked systematically, but donors' levels deeper than 0.1 eV were 0.4 eV from measured ones on average, and anion vacancies' 0.6 eV; formation energies were 0.5 eV off for Schottky and Frenkel pairs, nearly all in halides, and a like calculation of neutral oxygen vacancies was 0.8 eV off."}}, "run_times": {"this_property": ["Our DFT code, r²SCAN single point, 2 runs (6 atoms): 6 s (64 k-points) and 12 s (240 k-points) on 4 vCPUs (AMD EPYC).", "Our DFT code, r²SCAN single point with band energies (6 atoms, 196 k-points, bands at 216 k-points): 9 s on 16 vCPUs (AMD EPYC).", "Our DFT code, r²SCAN single point with band energies, 2 runs (6 atoms, 196 k-points): 9 s (bands at 17 k-points) and 11 s (bands at 65 k-points) on 4 vCPUs (AMD EPYC).", "Our DFT code, HSE06 single point with band energies (6 atoms, 135 k-points, bands at 9 k-points): 2.1 min on 16 vCPUs (AMD EPYC).", "Our DFT code, r²SCAN single point with band energies (6 atoms, 135 k-points, bands at 4 k-points): 8 s on 4 vCPUs (AMD EPYC).", "Our DFT code, r²SCAN DFPT Γ-point phonons, permittivity and Born charges with their ground state (6 atoms, 196 k-points, 1,176-point k-mesh for the density and further k-points of its own for the field's response): 69 s on 16 vCPUs (AMD EPYC).", "pydefect, finite-size charge corrections, 29 runs: 2 to 5 s each on 4 vCPUs, summing to 1.8 min.", "Its runs, timed or not, include those on the perfect crystal, and any on an element, but not those behind its hull of competing phases."]}}